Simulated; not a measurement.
{"material": "amorphous Mg₄₀Al₃₉Si₂₁ oxide", "family": "silicate glasses and oxynitrides", "design": {"base": "Si", "second": "Al", "second_percent": 39, "third": "Mg", "third_percent": 40, "fourth": null, "fourth_percent": 0, "nitrogen": 0}, "nominal_atomic_percent": {"Al": 16.22, "Mg": 16.63, "O": 58.42, "Si": 8.73}, "method": "One cell of this glass, which learned potentials quenched from the melt and DFT then relaxed. One cell's values scatter about the glass's. Springs kept the hot anions from pairing. So fast a quench leaves more disorder than a real glass has, and the composition may really crystallise or unmix. VASP then calculated the cells in r²SCAN+rVV10 at one k-point, without spin. A cell counts as relaxed if no force is over 0.15 eV/Å. A learned potential proposes how the ions follow a strain or a field, and directions in which it slides are pinned. That can leave one cell's modulus a fifth too high. The moduli are Voigt's averages, an upper bound. Neighbours are counted within 1.32 times the cation's usual distance to its three nearest anions, and their means are over the cations. The mean bond length averages each kind of bond's median. The formation energy is from the elements' crystals and molecules, whose runs had their own cutoff and k-meshes, with no correction. The electrons' responses are plain r²SCAN's. The spectrum is of independent electrons on a finer mesh, with the empty bands raised by HSE06's shift. Tauc's line is fitted where α is 30,000 to 200,000 per cm, and no gap is given where it ends well below the cells' lowest transitions. The index is at 633 nm, from ε∞ in a finite field, with that spectrum's dispersion.", "check_against_measurements": {"summary": "Against measurements on dense films and bulk glasses of oxides and oxynitrides, this method's mean error, and its root-mean-square error in a change, were: density 1% low and 5% (45 cases); Young's modulus 18% low and 21% (29 cases); index 1% high and 3% (34 cases); dielectric constant κ 3% low and 37% (76 cases); Tauc gap 13% low and 23% (31 cases, and 1 with no value). Over amorphous materials of all sorts, they were 1% high and 2% for 50 bond lengths, and 1% high and 13% for 53 coordination numbers. No formation energy or thermal conductivity was compared.", "properties": {"density": {"bar": "met", "least_change_taken_as_resolved": "12%"}, "Young's modulus": {"bar": "missed, with an error in a change of 21% (23% among films), against a bar of 11% and 64% for predicting no change", "least_change_taken_as_resolved": "26%"}, "refractive index": {"bar": "missed, with an error in a change of 4.1% among films, against a bar of 3.5% and 19% for predicting no change", "least_change_taken_as_resolved": "7%"}, "dielectric constant κ": {"bar": "missed, with an error in a change of 37% (45% among films), against a bar of 15% and 90% for predicting no change", "least_change_taken_as_resolved": "57%"}, "Tauc gap": {"bar": "missed, with an error in a change of 23%, against a bar of 9% and 39% for predicting no change", "least_change_taken_as_resolved": "26%"}, "mean bond length": {"bar": "missed, with an error in a change of 2.7% among films, against a bar of 2% and 22% for predicting no change", "least_change_taken_as_resolved": "4%"}, "mean coordination number": {"bar": "missed, with an error in a change of 13% (15% among films), against a bar of 10% and 69% for predicting no change", "least_change_taken_as_resolved": "17%"}}}, "atoms_in_the_cell": {"Al": 16, "Mg": 17, "O": 59, "Si": 9}, "density_g_per_cm3": 2.915, "youngs_modulus_gpa": 106.312, "mean_coordination": 4.524, "mean_bond_length_angstrom": 1.861, "formation_energy_ev_per_atom": -3.069, "bulk_modulus_gpa": 70.21, "shear_modulus_gpa": 42.605, "failures": [], "structure_from_the_learned_potential": {"cubic_cell_side_angstrom": 10.532, "positions_angstrom": {"Al": [[5.442, 0.117, 3.651], [0.863, 2.326, 8.088], [9.167, 6.555, 0.775], [8.988, 6.882, 5.035], [0.32, 5.38, 8.632], [2.053, 4.229, 3.082], [6.648, 4.943, 1.688], [8.794, 1.375, 10.137], [4.307, 6.269, 2.47], [8.685, 3.229, 7.302], [3.704, 1.81, 2.03], [4.734, 6.414, 8.437], [3.136, 9.26, 2.342], [4.845, 9.037, 7.025], [2.352, 9.872, 4.982], [8.638, 4.262, 3.356]], "Mg": [[1.778, 2.399, 5.281], [4.821, 3.867, 0.072], [7.978, 6.015, 7.923], [0.081, 4.815, 5.795], [3.843, 9.103, 10.003], [5.981, 0.165, 9.299], [8.291, 3.993, 9.813], [6.981, 2.228, 1.643], [2.102, 4.377, 0.038], [5.124, 3.7, 3.765], [7.995, 9.225, 6.813], [9.807, 0.748, 5.895], [5.357, 4.009, 7.44], [0.442, 0.018, 2.983], [2.215, 1.081, 0.004], [7.854, 9.743, 1.025], [1.168, 7.16, 3.041]], "O": [[0.969, 0.748, 9.007], [5.298, 1.772, 7.574], [8.583, 10.0, 5.072], [1.119, 6.195, 7.217], [9.592, 4.779, 7.439], [5.969, 0.575, 5.219], [6.398, 6.769, 9.095], [9.422, 10.3, 10.176], [9.325, 5.715, 9.741], [0.308, 6.882, 4.881], [3.85, 0.421, 9.149], [4.964, 5.828, 6.776], [1.101, 0.629, 4.818], [1.644, 9.032, 3.314], [5.078, 8.114, 5.58], [0.147, 7.328, 1.249], [9.157, 2.624, 0.805], [10.493, 2.509, 6.577], [8.366, 7.344, 6.58], [4.061, 8.032, 8.332], [4.223, 7.97, 2.463], [4.253, 4.865, 9.096], [1.486, 6.173, 9.887], [0.921, 3.951, 1.661], [0.819, 1.352, 1.592], [3.741, 10.231, 3.851], [5.542, 3.217, 5.598], [1.389, 4.161, 4.653], [6.716, 3.761, 0.354], [7.839, 1.988, 6.35], [9.651, 10.1, 7.544], [4.983, 5.786, 4.108], [0.556, 8.55, 9.301], [4.83, 4.605, 1.914], [5.997, 6.544, 1.163], [3.284, 2.728, 0.51], [8.9, 5.136, 4.795], [3.664, 10.363, 6.574], [5.773, 9.011, 10.496], [1.661, 8.765, 6.178], [2.882, 6.664, 5.314], [8.434, 7.781, 3.67], [2.567, 2.112, 7.275], [9.195, 10.041, 2.486], [7.173, 0.928, 0.124], [6.782, 9.747, 2.935], [9.12, 2.393, 8.806], [7.243, 4.144, 8.014], [2.409, 8.466, 0.591], [8.048, 7.871, 0.385], [5.373, 1.586, 2.584], [3.142, 2.835, 3.365], [3.317, 0.197, 1.343], [2.538, 5.81, 2.494], [8.478, 5.376, 1.888], [7.012, 3.727, 3.028], [6.323, 9.683, 7.698], [9.708, 2.857, 3.253], [1.049, 3.76, 9.054]], "Si": [[1.51, 7.193, 6.02], [1.182, 7.633, 10.516], [10.447, 2.669, 1.823], [4.515, 6.62, 5.411], [3.757, 1.055, 7.636], [10.428, 9.99, 8.932], [6.489, 7.557, 10.53], [8.237, 9.385, 3.632], [6.242, 1.854, 6.091]]}}, "structure_relaxed_by_dft": {"cubic_cell_side_angstrom": 10.516, "positions_angstrom": {"Al": [[5.429, 0.11, 3.644], [0.863, 2.326, 8.064], [9.155, 6.542, 0.792], [8.969, 6.873, 5.025], [0.318, 5.372, 8.63], [2.058, 4.231, 3.067], [6.641, 4.921, 1.699], [8.776, 1.375, 10.118], [4.32, 6.264, 2.462], [8.662, 3.23, 7.284], [3.695, 1.794, 2.027], [4.71, 6.405, 8.438], [3.132, 9.241, 2.338], [4.838, 9.027, 7.018], [2.347, 9.862, 4.976], [8.628, 4.241, 3.365]], "Mg": [[1.777, 2.407, 5.248], [4.825, 3.843, 0.074], [7.957, 6.009, 7.898], [0.083, 4.803, 5.799], [3.844, 9.109, 10.005], [5.974, 0.185, 9.284], [8.274, 3.991, 9.79], [6.983, 2.214, 1.655], [2.129, 4.376, 0.013], [5.111, 3.682, 3.756], [7.977, 9.221, 6.791], [9.793, 0.754, 5.875], [5.331, 4.002, 7.427], [0.439, 0.014, 2.98], [2.205, 1.08, 0.003], [7.837, 9.724, 1.006], [1.167, 7.146, 3.04]], "O": [[0.968, 0.752, 8.987], [5.295, 1.772, 7.572], [8.579, 9.985, 5.05], [1.116, 6.185, 7.215], [9.569, 4.776, 7.44], [5.958, 0.566, 5.21], [6.38, 6.749, 9.09], [9.396, 10.28, 10.15], [9.316, 5.711, 9.739], [0.301, 6.88, 4.881], [3.839, 0.431, 9.139], [4.942, 5.821, 6.777], [1.093, 0.632, 4.81], [1.641, 9.014, 3.313], [5.073, 8.107, 5.572], [0.151, 7.314, 1.254], [9.151, 2.619, 0.802], [10.477, 2.52, 6.554], [8.335, 7.339, 6.563], [4.056, 8.031, 8.331], [4.24, 7.967, 2.449], [4.217, 4.86, 9.109], [1.49, 6.162, 9.871], [0.929, 3.946, 1.65], [0.829, 1.341, 1.585], [3.726, 10.226, 3.846], [5.503, 3.205, 5.588], [1.384, 4.174, 4.636], [6.715, 3.743, 0.362], [7.829, 2.0, 6.314], [9.638, 10.083, 7.516], [4.986, 5.777, 4.105], [0.553, 8.535, 9.288], [4.825, 4.583, 1.92], [5.985, 6.522, 1.169], [3.284, 2.714, 0.509], [8.889, 5.123, 4.801], [3.658, 10.35, 6.561], [5.776, 9.006, 10.485], [1.668, 8.758, 6.179], [2.873, 6.649, 5.302], [8.423, 7.76, 3.647], [2.564, 2.119, 7.259], [9.182, 10.028, 2.462], [7.159, 0.93, 0.135], [6.77, 9.738, 2.921], [9.091, 2.384, 8.782], [7.217, 4.14, 7.994], [2.411, 8.447, 0.598], [8.038, 7.851, 0.394], [5.362, 1.585, 2.583], [3.123, 2.819, 3.36], [3.319, 0.185, 1.33], [2.548, 5.81, 2.485], [8.471, 5.355, 1.899], [7.005, 3.705, 3.038], [6.314, 9.681, 7.689], [9.699, 2.833, 3.254], [1.041, 3.749, 9.043]], "Si": [[1.506, 7.184, 6.018], [1.183, 7.62, 10.502], [10.441, 2.662, 1.819], [4.507, 6.611, 5.404], [3.749, 1.059, 7.622], [10.411, 9.975, 8.908], [6.478, 7.543, 0.007], [8.226, 9.367, 3.61], [6.229, 1.849, 6.078]]}}, "run_times": ["melt and quench on the learned potential PET-MAD-S 1.6 (with VASP's single points, to correct its pressure), 6 runs (96 to 101 atoms): 4,959 to 6,623 s each on 4 vCPUs (AMD EPYC).", "r²SCAN+rVV10 relaxation in VASP, 6 runs (96 to 101 atoms): 188 to 387 s each on 16 vCPUs (AMD EPYC, Intel Xeon).", "r²SCAN response to a field in VASP, 4 runs (98 to 101 atoms): 632 to 1,093 s each on 16 vCPUs (AMD EPYC).", "r²SCAN+rVV10 force constants in VASP, 4 runs (98 to 101 atoms): 436 to 719 s each on 16 vCPUs (AMD EPYC).", "r²SCAN+rVV10 elastic constants in VASP, 6 runs (96 to 101 atoms): 551 to 1,120 s each on 16 vCPUs (AMD EPYC, Intel Xeon).", "HSE06 levels in VASP, 4 runs (98 to 101 atoms): 81 to 141 s each on 16 vCPUs (AMD EPYC).", "r²SCAN optical spectrum in VASP, 4 runs (98 to 101 atoms): 276 to 647 s each on 16 vCPUs (AMD EPYC, Intel Xeon)."]}